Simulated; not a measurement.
{"formula": "BaVN2", "space_group": "Cmce", "property": "effective masses", "method": {"name": "r²SCAN without spin–orbit coupling or phonons, as the bare bands' conductivity masses, averaged over each edge's carriers at 300 K", "program": "The DFT code and BoltzTraP2 26.3.1"}, "notes": ["A carrier's mass is the harmonic mean over directions.", "The distance to the next band is the least at one k-point, among the states within 0.1 eV of the edge.", "Coordinates of k are in the reciprocal axes of the conventional cell."], "caution": "Some of these results are doubtful; see the notes after them.", "structure": {"cell": {"a": 5.785, "b": 11.855, "c": 7.709}, "sites": [["Ba", "8f", 0, 0.1692, 0.0701], ["V", "8f", 0, 0.0549, 0.642], ["N", "8e", 0.25, 0.3838, 0.25], ["N", "8f", 0, 0.1032, 0.412]], "relaxed_in": "r²SCAN", "starting_structure": "a calculated one from the Materials Project"}, "values": {"electron_mass_mₑ": 2.6, "electron_masses_by_direction_mₑ": {"along a": 1.4, "along c": 3.6, "along b": 6.9}, "electron_density_of_states_mass_mₑ": 7.8, "effective_density_of_conduction_states_at_300_K_per_cm3": 5.5e+20, "conduction_bottom_at": "near k = (0.4, 0, 0.22)", "distance_to_the_next_conduction_band_eV": 0.0, "hole_mass_mₑ": 1.8, "hole_masses_by_direction_mₑ": {"along b": 1.5, "along a": 1.7, "along c": 2.3}, "hole_density_of_states_mass_mₑ": 1.6, "effective_density_of_valence_states_at_300_K_per_cm3": 5.1e+19, "valence_top_at": "Γ", "distance_to_the_next_valence_band_eV": 0.24}, "ground_state": {"method": "r²SCAN", "program": "dft", "energy_above_hull_meV_per_atom": 25, "magnetic_order": "none"}, "notes_on_the_results": {"notes": ["HSE06 puts the conduction bottom near k = (0.4, 0, 0), so the electrons' masses may differ from these.", "The gap of these bands, 0.33 eV, is well under HSE06's with spin–orbit coupling, 1.19, so their edges may be other states than the real ones, or have other shapes.", "The remaining notes are on the crystal's structure and ground state.", "In r²SCAN, a gap as narrow as this crystal's is often half the real one, or less."], "on_the_method": {"known_error": "These bands' gap is far from HSE06's, which our tests don't cover, and a light band's mass can then be off by a factor of two or more."}}, "run_times": {"this_property": ["r²SCAN single point with band energies, 6 runs (16 atoms, 96 k-points): from 8 s (bands at 51 k-points) to 18 s (bands at 320 k-points) on 16 vCPUs (AMD EPYC), summing to 82 s.", "r²SCAN single point with band energies (16 atoms, 96 k-points, bands at 1 k-point): 14 s on 4 vCPUs (AMD EPYC).", "BoltzTraP2, band interpolation and Boltzmann transport (16 atoms, 6 bands, 611 irreducible k-points): 47 s on 4 vCPUs (AMD EPYC).", "Together these used 26 vCPU-minutes."]}}